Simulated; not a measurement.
{"formula": "Ba3YPtRuO9", "space_group": "C2/m", "property": "effective masses", "method": {"name": "r²SCAN without spin–orbit coupling or phonons, as the bare bands' conductivity masses, averaged over each edge's carriers at 300 K", "program": "The DFT code and BoltzTraP2 26.3.1", "known_error": "We have no test on magnets or on bands as narrow as its holes', whose masses depend strongly on the functional, and whose real carriers often hop as small polarons."}, "notes": ["A carrier's mass is the harmonic mean over directions.", "The distance to the next band is the least at one k-point, among the states within 0.1 eV of the edge.", "Spin–orbit coupling on its heavy atoms can change the masses markedly.", "The moments are held in their order, which a real crystal may have lost at 300 K. Another order, even of nearly the same energy, can halve or double a heavy mass.", "Values are capped at 50 mₑ. A heavier mass is only rough, and the interpolation's noise can make it far too light.", "The remaining notes are on the crystal's structure and ground state.", "With spin–orbit coupling a gap in r²SCAN is usually too narrow, so it needn't be nearer the real one than the gap without.", "The magnetic orders were compared without spin–orbit coupling, which is strong on Ru, and can change which is lowest.", "r²SCAN can choose the wrong magnetic order, or give one to a crystal that really has none."], "caution": "Some of these results are doubtful; see the notes after them.", "structure": {"cell": {"a": 10.204, "b": 5.895, "c": 14.769, "beta": 91.3}, "sites": [["Ba", "4i", 0.0027, 0, 0.242], ["Ba", "4i", 0.3303, 0, 0.3988], ["Ba", "4i", 0.3365, 0, 0.0847], ["Y", "2a", 0, 0, 0], ["Y", "2c", 0, 0, 0.5], ["Pt", "4i", 0.3282, 0, 0.8365], ["Ru", "4i", 0.3394, 0, 0.656], ["O", "4i", 0.1658, 0, 0.9079], ["O", "4i", 0.1904, 0, 0.5752], ["O", "4i", 0.4841, 0, 0.7517], ["O", "8j", 0.075, 0.2634, 0.4088], ["O", "8j", 0.096, 0.2622, 0.0834], ["O", "8j", 0.2424, 0.2746, 0.2592]], "relaxed_in": "r²SCAN", "starting_structure": "a calculated one from the Materials Project"}, "values": {"electron_mass_mₑ": 2.9, "electron_masses_by_direction_mₑ": {"along b": 0.99, "at 7° from c": 33, "at 7° from the normal to the bc plane": "over 50"}, "electron_density_of_states_mass_mₑ": 4.2, "effective_density_of_conduction_states_at_300_K_per_cm3": 2.2e+20, "distance_to_the_next_conduction_band_of_its_spin_eV": 0.24, "hole_mass_mₑ": 9.0, "hole_masses_by_direction_mₑ": {"along b": 6.4, "at 3° from a": 8.3, "at 3° from the normal to the ab plane": 18}, "hole_density_of_states_mass_mₑ": 7.2, "effective_density_of_valence_states_at_300_K_per_cm3": 4.9e+20, "distance_to_the_next_valence_band_of_its_spin_eV": 0.0}, "ground_state": {"method": "r²SCAN", "program": "dft", "energy_above_hull_meV_per_atom": 8, "magnetic_order": "antiferromagnetic"}, "notes_on_the_results": {"notes": ["Electrons: 0.99 mₑ along b, 33.0 at 7° from c and 140 at 7° from the normal to the bc plane, with a harmonic mean of 2.87. Their density-of-states mass, with all bands and valleys, is 4.22 mₑ. At the edge's own wavevector, the next band of its spin lies 0.33 eV higher. Among the states within 0.1 eV of the edge, that vertical distance falls to about 0.24 eV.", "The gap of these bands, 0.70 eV, is well under HSE06's, 1.66, so their edges may be other states than the real ones, or have other shapes.", "The magnetic cell is twice as large as the crystal's primitive cell. That folds the bands, so the next band can be the same one, brought from another wavevector.", "The remaining notes are on the crystal's structure and ground state.", "The crystal's relaxation began in space group P-3m1 with 30 atoms in the primitive cell, and didn't keep that symmetry.", "The ground state's band edges weren't searched for again with spin–orbit coupling, so its gap with that may be too wide.", "Without a U, the gap in r²SCAN of a compound with moments on an open d shell can be several times too narrow."]}, "run_times": {"this_property": ["r²SCAN single point with band energies, 9 runs (60 atoms, 48 k-points, spin-polarised): from 59 s (bands at 1 k-point) to 6.0 min (bands at 160 k-points) on 16 vCPUs (AMD EPYC), summing to 40 min.", "BoltzTraP2, band interpolation and Boltzmann transport (60 atoms, 30 bands, 397 irreducible k-points): 5 s on 4 vCPUs (AMD EPYC).", "Together these used 11 vCPU-hours."]}}